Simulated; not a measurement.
{"formula": "CdZn3Se4", "space_group": "Amm2", "property": "Seebeck coefficient against doping and temperature", "of": {"carriers": "holes"}, "method": {"name": "Boltzmann equation at a constant relaxation time, on r²SCAN's bands with spin–orbit coupling and without rVV10", "program": "The DFT code and BoltzTraP2 26.3.1"}, "notes": ["BoltzTraP2 interpolated the bands from 187 k-points that symmetry leaves distinct, and misses further points near the edges by about 1 meV.", "Each mass is that of one parabolic band with as many holes and the same conductivity or Seebeck coefficient.", "The values without an axis are for grains of all orientations side by side.", "While one sign of carrier conducts, the coefficient depends on how the relaxation time changes with energy, and not on its length. The second set of values has scattering in proportion to the density of states, which in doped crystals missed measurements by more, nearly always falling short, and sometimes had the wrong sign.", "Doping only moves the Fermi level in the static crystal's bands, which is crude at 10²¹ per cm³. Phonon drag and polarons are left out, and whether the crystal can be so doped or so heated isn't calculated.", "The remaining notes are on the crystal's structure and ground state.", "The gap in r²SCAN+rVV10 is typically 20 to 30% too narrow, by our tests."], "caution": "Some of these results are doubtful; see the notes after them.", "structure": {"cell": {"a": 4.057, "b": 8.147, "c": 11.548}, "sites": [["Cd", "2a", 0, 0, 0], ["Zn", "2a", 0, 0, 0.4969], ["Zn", "4e", 0.5, 0.2486, 0.2477], ["Se", "2b", 0.5, 0, 0.3722], ["Se", "2b", 0.5, 0, 0.8606], ["Se", "4d", 0, 0.2381, 0.6284]], "relaxed_in": "r²SCAN+rVV10", "starting_structure": "a calculated one from the Materials Project"}, "values": {"net_doping_per_cm3": [1e+18, 1e+19, 1e+20, 1e+21], "seebeck_coefficient_microvolt_per_K": {"300 K": [467, 280, 134, 47], "600 K": [600, 404, 223, 90], "900 K": [672, 475, 284, 127]}, "seebeck_coefficient_with_scattering_by_density_of_states_microvolt_per_K": {"300 K": [359, 177, 67, 14], "600 K": [495, 302, 136, 37], "900 K": [570, 376, 193, 64]}, "seebeck_coefficient_by_axis_microvolt_per_K": {"a": {"300 K": [441, 254, 119, 46], "600 K": [580, 385, 210, 88], "900 K": [660, 463, 274, 124]}, "b": {"300 K": [517, 326, 158, 48], "600 K": [629, 432, 241, 94], "900 K": [690, 492, 298, 132]}, "c": {"300 K": [490, 300, 139, 46], "600 K": [609, 412, 226, 89], "900 K": [675, 478, 285, 126]}}, "conductivity_over_relaxation_time_1e18_per_ohm_m_s": {"300 K": [0.043, 0.41, 3.5, 29], "600 K": [0.035, 0.35, 3.3, 28], "900 K": [0.031, 0.31, 3.0, 27]}, "conductivity_over_relaxation_time_by_axis_1e18_per_ohm_m_s": {"a": {"300 K": [0.072, 0.67, 4.8, 34], "600 K": [0.048, 0.47, 4.3, 33], "900 K": [0.04, 0.4, 3.8, 32]}, "b": {"300 K": [0.021, 0.22, 2.5, 24], "600 K": [0.024, 0.24, 2.5, 24], "900 K": [0.024, 0.24, 2.4, 23]}, "c": {"300 K": [0.035, 0.34, 3.3, 27], "600 K": [0.032, 0.32, 3.1, 27], "900 K": [0.03, 0.29, 2.9, 25]}}, "undoped_seebeck_coefficient_microvolt_per_K": {"900 K": -576}, "undoped_seebeck_coefficient_with_scattering_by_density_of_states_microvolt_per_K": {"900 K": -790}, "undoped_seebeck_coefficient_by_axis_microvolt_per_K": {"a": {"900 K": -514}, "b": {"900 K": -632}, "c": {"900 K": -586}}, "undoped_conductivity_over_relaxation_time_1e18_per_ohm_m_s": {"900 K": 0.00073}, "undoped_conductivity_over_relaxation_time_by_axis_1e18_per_ohm_m_s": {"a": {"900 K": 0.00076}, "b": {"900 K": 0.0007}, "c": {"900 K": 0.00071}}, "undoped_carriers_of_each_sign_per_cm3": {"900 K": 3300000000000000.0}, "fermi_level_below_the_valence_band_top_eV": {"300 K": [-0.07, -0.01, 0.08, 0.28], "600 K": [-0.21, -0.09, 0.04, 0.27], "900 K": [-0.39, -0.21, -0.02, 0.24]}, "conductivity_mass_in_electron_masses": {"300 K": [0.66, 0.69, 0.8, 0.99], "600 K": [0.81, 0.82, 0.86, 1.0], "900 K": [0.9, 0.9, 0.93, 1.1]}, "seebeck_mass_in_electron_masses": {"300 K": [0.82, 0.86, 1.1, 1.6], "600 K": [1.1, 1.2, 1.3, 1.6], "900 K": [1.3, 1.3, 1.4, 1.6]}, "highest_power_factor_over_relaxation_time_1e10_W_per_m_K2_s": {"300 K": 6.8, "600 K": 22, "900 K": 43}, "doping_at_that_power_factor_per_cm3": {"300 K": 2e+20, "600 K": 7e+20, "900 K": 1e+21}, "seebeck_coefficient_at_that_power_factor_microvolt_per_K": {"300 K": 97, "600 K": 103, "900 K": 127}, "with_a_coefficient_of_at_least_100_microvolt_per_K": {"highest_power_factor_over_relaxation_time_1e10_W_per_m_K2_s": {"300 K": 6.8}, "doping_at_that_power_factor_per_cm3": {"300 K": 2e+20}, "seebeck_coefficient_at_that_power_factor_microvolt_per_K": {"300 K": 101}}, "gap_of_these_bands_eV": 1.41}, "ground_state": {"method": "r²SCAN+rVV10", "program": "dft", "energy_above_hull_meV_per_atom": 19, "magnetic_order": "none"}, "notes_on_the_results": {"notes": ["The bands have a gap of 1.41 eV, against a gap of 1.51 eV without spin–orbit coupling.", "Within 0.3 eV of their top, the valence bands have maxima at Γ (one valley) and at Γ (one valley, 0.06 eV lower).", "The undoped values hang on the gap, and the coefficient above all on the assumption that electrons and holes have the same relaxation time. At 900 K they hold only for a perfect crystal, since a real one's defects can outnumber so few carriers. At 900 K the coefficient can be tens of μV/K off, since the sums count no state over 18 kT from the Fermi level. At 300 and 600 K the gap is too wide for the sums to give them.", "The highest power factor is sought among the dopings of 10¹⁷ to 10²¹ per cm³ that give the coefficient the carriers' own sign, and leave the Fermi level within 0.5 eV of the gap. At 900 K it is still rising at one of those limits. At 300 K its coefficient is under 100 μV/K in size, so the carriers' own conduction of heat would leave a poor thermoelectric.", "The remaining notes are on the crystal's structure and ground state.", "Another structure of this formula, one from the Materials Project in space group P-43m, lies 6 meV per atom below the crystal."], "on_the_method": {"known_error": "In our only tests with gaps over 1 eV in r²SCAN, on three oxides and TiCoSb, whose gaps reach 2.2 eV, it fell short of all 14 measured coefficients, typically by a third."}}, "run_times": {"this_property": ["r²SCAN single point, 2 runs (8 atoms): 9 s (54 k-points) and 20 s (224 k-points) on 4 vCPUs (AMD EPYC).", "r²SCAN single point with band energies, 2 runs (8 atoms, 54 k-points): 8 s (bands at 4 k-points) and 14 s (bands at 76 k-points) on 4 vCPUs (AMD EPYC).", "r²SCAN+SOC single point with band energies, 4 runs (8 atoms, 54 k-points): from 16 s (bands at 21 k-points) to 38 s (bands at 89 k-points) on 16 vCPUs (AMD EPYC), summing to 1.7 min.", "BoltzTraP2, band interpolation and Boltzmann transport (8 atoms, 14 bands, 187 irreducible k-points): 14 s on 4 vCPUs (Intel Xeon).", "BoltzTraP2, band interpolation and search for valleys (8 atoms, 14 bands, 187 irreducible k-points): 11 s on 4 vCPUs (Intel Xeon).", "Together these used 32 vCPU-minutes."]}}